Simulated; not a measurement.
{"formula": "Zr6C2NSe3", "space_group": "C2/m", "property": "electric field gradients and quadrupole couplings", "method": {"name": "r²SCAN", "program": "dft", "known_error": "In our tests on 74 crystals, 83 quadrupole couplings of various elements lay typically 10% from the measured ones, and within 25% four times in five, though small ones can be far off."}, "notes": ["The gradients are for atoms at rest. Vzz is the tensor's principal value of largest size. A coupling is the size of eQVzz/h, for the isotope's tabulated quadrupole moment Q (Stone, IAEA, INDC(NDS)-0833, 2021). A site's number counts its element's sites in the structure's order."], "caution": "Some of these results are doubtful; see the notes after them.", "values": {"sites": {"Zr1": {"Vzz_1e21_V_per_m2": 4.03, "asymmetry": 0.58, "isotope": "91Zr", "quadrupole_coupling_size_MHz": 17.1, "highest_NQR_line_MHz": 4.86}, "Zr2": {"Vzz_1e21_V_per_m2": 3.91, "asymmetry": 0.57, "isotope": "91Zr", "quadrupole_coupling_size_MHz": 16.6, "highest_NQR_line_MHz": 4.72}, "C": {"Vzz_1e21_V_per_m2": 0.21, "asymmetry": 0.03}, "N": {"Vzz_1e21_V_per_m2": 0.14, "asymmetry": 0.37, "Vzz_axis": "at 55° to its shortest bond (to Zr)", "isotope": "14N", "quadrupole_coupling_size_MHz": 0.069, "highest_NQR_line_MHz": 0.058}, "Se1": {"Vzz_1e21_V_per_m2": 7.94, "asymmetry": 0.13}, "Se2": {"Vzz_1e21_V_per_m2": 7.92, "asymmetry": 0.06}}}, "structure": {"cell": {"a": 6.051, "b": 10.475, "c": 6.566, "beta": 107.87}, "sites": [["Zr", "4i", 0.2722, 0, 0.8146], ["Zr", "8j", 0.2287, 0.167, 0.1848], ["C", "4g", 0, 0.3335, 0], ["N", "2a", 0, 0, 0], ["Se", "2d", 0, 0.5, 0.5], ["Se", "4h", 0, 0.1677, 0.5]], "relaxed_in": "r²SCAN", "starting_structure": "a calculated one from the Alexandria database"}, "ground_state": {"method": "r²SCAN", "program": "dft", "energy_above_hull_meV_per_atom": 92, "magnetic_order": "none"}, "notes_on_the_results": {"notes": ["At N, a coarser mesh of k-points changes the gradient by 9%.", "By Löwdin's projections, N's p orbital along the axis of Vzz holds 1.42 electrons, and the two across it 1.40 each on average. These counts move charge from anions to cations, so they compare only between sites with like neighbours, and to about 0.03 electron. In our tests an imbalance of under 0.2 electron followed the gradient poorly.", "At Zr1, Zr2, C, Se1 and Se2, a coarser mesh of k-points may change the gradient by up to a quarter, or by 0.04 × 10²¹ V/m² where it is small."]}, "run_times": {"this_property": ["r²SCAN single point with electric field gradients, 2 runs (12 atoms): 9 s (448 k-points) and 36 s (972 k-points) on 16 vCPUs.", "r²SCAN single point (12 atoms, 448 k-points): 12 s on 16 vCPUs (AMD EPYC).", "Together these used 15 vCPU-minutes."]}}